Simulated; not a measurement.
{"formula": "NdCuOTe", "space_group": "P4/nmm", "property": "Seebeck coefficient against doping and temperature", "of": {"carriers": "holes"}, "method": {"name": "Boltzmann equation at a constant relaxation time, on HSE06's bands without spin–orbit coupling, as our own script fitted them to its levels and r²SCAN's", "program": "Our DFT code and BoltzTraP2 26.3.1", "known_error": "In our only tests with gaps over 1 eV in r²SCAN, on three oxides and TiCoSb, whose gaps reach 2.2 eV, it fell short of all 14 measured coefficients, typically by a third. Those tests were with spin–orbit coupling."}, "notes": ["BoltzTraP2 interpolated the bands from 451 k-points that symmetry leaves distinct, and misses further points near the edges by about 2 meV.", "Each mass is that of one parabolic band with as many holes and the same conductivity or Seebeck coefficient.", "The values without an axis are for grains of all orientations side by side.", "While one sign of carrier conducts, the coefficient depends on how the relaxation time changes with energy, and not on its length. The second set of values has scattering in proportion to the density of states, which in doped crystals missed measurements by more, nearly always falling short, and sometimes had the wrong sign.", "The highest power factor is sought among the dopings of 10¹⁷ to 10²¹ per cm³ that give the coefficient the carriers' own sign, and leave the Fermi level within 0.5 eV of the gap.", "Doping only moves the Fermi level in the static crystal's bands, which is crude at 10²¹ per cm³. Phonon drag and polarons are left out, and whether the crystal can be so doped or so heated isn't calculated.", "The remaining notes are on the crystal's structure and ground state.", "Nd is calculated as trivalent, with its 4f electrons held in the core, so their moment and levels are left out. Its PAW file is pslibrary's, regenerated with an added f projector that was set by agreement with VASP.", "r²SCAN puts Cu's and Ag's filled d levels too high, so such a compound's gap is typically 0.6 to 1.1 eV too narrow, and can close.", "With spin–orbit coupling a gap in r²SCAN is usually too narrow, so it needn't be nearer the real one than the gap without.", "The ground state's values with spin–orbit coupling are our DFT code's without it, plus the changes that VASP finds in r²SCAN, since our DFT code can't add it with our PAW files that hold 4f electrons in the core."], "caution": "Some of these results are doubtful; see the notes after them.", "values": {"net_doping_per_cm3": [1e+18, 1e+19, 1e+20, 1e+21], "seebeck_coefficient_microvolt_per_K": {"300 K": [581, 384, 194, 51], "600 K": [664, 466, 270, 93], "900 K": [707, 509, 311, 124]}, "seebeck_coefficient_with_scattering_by_density_of_states_microvolt_per_K": {"300 K": [526, 330, 148, 41], "600 K": [621, 423, 231, 78], "900 K": [674, 476, 281, 107]}, "seebeck_coefficient_by_axis_microvolt_per_K": {"a": {"300 K": [583, 386, 196, 53], "600 K": [667, 468, 273, 95], "900 K": [710, 511, 314, 126]}, "c": {"300 K": [557, 359, 166, 3], "600 K": [616, 418, 220, 26], "900 K": [649, 450, 252, 56]}}, "conductivity_over_relaxation_time_1e18_per_ohm_m_s": {"300 K": [0.057, 0.57, 5.5, 43], "600 K": [0.049, 0.49, 4.8, 41], "900 K": [0.044, 0.44, 4.4, 38]}, "conductivity_over_relaxation_time_by_axis_1e18_per_ohm_m_s": {"a": {"300 K": [0.079, 0.79, 7.7, 62], "600 K": [0.07, 0.7, 6.9, 59], "900 K": [0.063, 0.63, 6.2, 56]}, "c": {"300 K": [0.013, 0.13, 1.2, 4.6], "600 K": [0.0086, 0.085, 0.79, 3.8], "900 K": [0.006, 0.06, 0.56, 3.2]}}, "fermi_level_below_the_valence_band_top_eV": {"300 K": [-0.11, -0.05, 0.02, 0.16], "600 K": [-0.28, -0.16, -0.03, 0.15], "900 K": [-0.47, -0.29, -0.1, 0.14]}, "conductivity_mass_in_electron_masses": {"300 K": [0.49, 0.5, 0.51, 0.65], "600 K": [0.57, 0.57, 0.58, 0.69], "900 K": [0.64, 0.64, 0.65, 0.74]}, "seebeck_mass_in_electron_masses": {"300 K": [2.0, 2.0, 2.0, 1.7], "600 K": [1.9, 1.9, 1.9, 1.7], "900 K": [1.7, 1.7, 1.7, 1.6]}, "highest_power_factor_over_relaxation_time_1e10_W_per_m_K2_s": {"300 K": 22, "600 K": 46, "900 K": 65}, "doping_at_that_power_factor_per_cm3": {"300 K": 2e+20, "600 K": 4e+20, "900 K": 5e+20}, "seebeck_coefficient_at_that_power_factor_microvolt_per_K": {"300 K": 149, "600 K": 165, "900 K": 172}, "gap_of_these_bands_eV": 2.23}, "structure": {"origin_choice": 2, "cell": {"a": 4.111, "c": 9.396}, "sites": [["Nd", "2c", 0.25, 0.25, 0.3771], ["Cu", "2a", 0.75, 0.25, 0], ["O", "2b", 0.75, 0.25, 0.5], ["Te", "2c", 0.25, 0.25, 0.8223]], "relaxed_in": "r²SCAN", "starting_structure": "a calculated one from the Materials Project"}, "ground_state": {"method": "r²SCAN", "program": "our DFT code", "energy_above_hull_meV_per_atom": 23, "magnetic_order_without_4f_moments": "none"}, "notes_on_the_results": {"notes": ["The bands are r²SCAN's, corrected by a fit to HSE06's own levels at 78 k-points. Near the edges the fit misses a point that is left out of it by about 10 meV, on average.", "The bands have a gap of 2.23 eV, against a gap of 1.69 eV in r²SCAN. The 4f electrons of Nd are held in the core. That leaves out their moments, which would scatter the carriers, and their levels, which may lie in the gap and trap them.", "Within 0.3 eV of their top, the valence bands have maxima at Γ (one valley, shared by 2 bands).", "These bands leave out spin–orbit coupling, which our DFT code can't give with the PAW files that we made to hold 4f in the core. It would change the coefficient wherever it splits or moves a band's edge, and may well split the holes', which several bands share. In VASP's r²SCAN, the bands have a gap of 1.46 eV with it, and a gap of 1.68 eV without.", "The remaining notes are on the crystal's structure and ground state.", "The ground state's band edges weren't searched for again with spin–orbit coupling, so its gap with that may be too wide."]}, "run_times": {"this_property": ["Our DFT code, r²SCAN single point with band energies, 9 runs (8 atoms, 64 k-points): from 9 s (bands at 5 k-points) to 43 s (bands at 161 k-points) on 4 vCPUs (Intel Xeon), summing to 3.2 min.", "Gaussian-process model of a hybrid's correction to the bands, 4 runs: 2 s each on 4 vCPUs (AMD EPYC), summing to 8 s.", "Our DFT code, HSE06 single point with band energies, 3 runs (8 atoms, 36 k-points, light settings): from 65 s (bands at 20 k-points) to 2.5 min (bands at 28 k-points) on 16 vCPUs, summing to 5.2 min.", "BoltzTraP2, band interpolation and Boltzmann transport (8 atoms, 8 bands, 451 irreducible k-points): 13 s on 4 vCPUs (AMD EPYC).", "BoltzTraP2, band interpolation and search for valleys (8 atoms, 8 bands, 451 irreducible k-points): 13 s on 4 vCPUs (AMD EPYC).", "Together these used 98 vCPU-minutes."]}}